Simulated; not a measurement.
{"formula": "PbTiO3", "space_group": "P4mm", "property": "surface energy and band edges", "of": {"face": "(1 1 0)", "termination": "half a plane of O, with PbTiO at 1.36 Å beneath it as cut"}, "method": {"name": "r²SCAN on a slab, with HSE06 for the band edges that are marked so", "program": "dft", "known_error": "In our tests on ten faces, ionisation energies were on average 0.4 eV off in HSE06 and 0.8 in r²SCAN, and up to 1.1 and 1.7 too low (MgO), and seven faces' affinities 0.3 and 0.4 eV off on average, and up to 0.9 and 1.2; the surface energy is untested."}, "notes": ["The cut leaves half of one plane on each side, and a face that ends in a whole plane can have very different values.", "The cut breaks 16.4 Pb–O (2.48 to 2.81 Å) and 8.2 Ti–O (1.98 Å) bonds per nm², for the two new faces together.", "The slab is bare and stoichiometric. A learned potential (PET-OMat) chose its cut and starting positions, from which r²SCAN relaxed it, with its middle held. A reconstruction may have been missed.", "The values leave out spin–orbit coupling.", "The remaining notes are on the crystal's structure and ground state.", "The gap in r²SCAN is typically 20 to 30% too narrow, by our tests."], "caution": "Some of these results are doubtful; see the notes after them.", "structure": {"cell": {"a": 3.842, "c": 4.486}, "sites": [["Pb", "1a", 0, 0, 0], ["Ti", "1b", 0.5, 0.5, 0.4515], ["O", "1b", 0.5, 0.5, 0.8396], ["O", "2c", 0.5, 0, 0.3486]], "relaxed_in": "r²SCAN", "starting_structure": "a measured one from the Crystallography Open Database", "slab": {"atoms": 40, "thickness_A": 21.7, "surface_cell": {"a": 4.49, "b": 5.43, "gamma": 90.0}}}, "values": {"surface_energy_J_per_m2": 1.06, "ionisation_energy_eV": 6.06, "electron_affinity_eV": 3.91, "ionisation_energy_hse06_eV": 6.42, "electron_affinity_hse06_eV": 3.36, "gap_at_face_eV": 2.15, "tensile_surface_stress_averaged_over_directions_N_per_m": -0.9, "outer_atoms_move_out_from_slab_middle_A": {"O": -0.14}}, "measured": ["Measured on PbTiO3 (P4mm): ionisation energy 6.9 eV (valence band maximum relative to vacuum)."], "ground_state": {"method": "r²SCAN", "program": "dft", "energy_above_hull_meV_per_atom": 0, "magnetic_order": "none"}, "notes_on_the_results": {"notes": ["The surface stress isn't converged with thickness: a thinner slab gives -0.6 N/m.", "The remaining notes are on the crystal's structure and ground state.", "Its cell's c ends 8% longer than in the measured structure from which it began, which is beyond the usual error."]}, "run_times": {"this_property": ["The learned potential PET-OMat, first guess at the structure, which DFT may not use (5 atoms): 9 s on 4 vCPUs (AMD EPYC).", "The learned potential PET-OMat, screening and relaxations of candidate slabs, 4 runs (at most 128 atoms): from 48 s (1 face) to 4.7 min (12 faces) on 16 vCPUs (AMD EPYC), summing to 8.3 min.", "r²SCAN single point, 11 runs: from 22 s (30 atoms, 30 k-points, cell with vacuum) to 13 min (90 atoms, 60 k-points, cell with vacuum) on 16 vCPUs, summing to 31 min.", "r²SCAN single point, 10 runs: from 6 s (5 atoms, 210 k-points) to 2.7 min (40 atoms, 8 k-points, cell with vacuum) on 4 vCPUs, summing to 7.0 min.", "r²SCAN relaxation in a fixed cell, 6 runs (cell with vacuum): from 98 s (20 atoms, 20 k-points, 8 steps) to 4.6 min (60 atoms, 10 k-points, 6 steps) on 16 vCPUs, summing to 20 min.", "r²SCAN single point with band energies, 3 runs (cell with vacuum): from 82 s (30 atoms, 30 k-points, bands at 39 k-points) to 3.7 min (60 atoms, 18 k-points, bands at 26 k-points) on 16 vCPUs, summing to 7.6 min.", "r²SCAN single point with band energies, 2 runs (5 atoms, bands at 1 k-point): 2 s (108 k-points) and 6 s (180 k-points) on 4 vCPUs (AMD EPYC).", "HSE06 single point with band energies (5 atoms, 180 k-points, bands at 2 k-points): 11 s on 16 vCPUs (AMD EPYC).", "HSE06 single point, 3 runs (cell with vacuum): from 84 s (20 atoms, 12 k-points) to 12 min (40 atoms, 8 k-points) on 16 vCPUs, summing to 17 min.", "Together these used 23 vCPU-hours.", "These runs were for 5 cuts of its faces together."]}}